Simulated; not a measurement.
{"formula": "La4MgTi3O12", "space_group": "P-1", "property": "refractive index and optical absorption", "method": {"name": "r²SCAN+U by independent particles, moved to HSE06's gap, without excitons, local fields, phonons or spin–orbit coupling", "program": "dft", "known_error": "We have no test on magnets, and in our tests on 54 other crystals with direct gaps over 1.2 eV, it missed the refractive index measured below the gap by 3% on average."}, "notes": ["In a magnet one shift for all transitions is crude, and those within an ion's own shell, which colour many such crystals, are missing. r²SCAN+U misplaces the f levels of La, so the transitions from or to them are unreliable.", "HSE06 can hold up moments and open a false gap in a compound that is really a metal, as many with one d electron or a mixed valence are.", "The onsets share the error of HSE06's gap. In our tests on seven magnetic oxides of Ti or V, HSE06's gap was 0.9 to 2.2 eV wider than the measured one.", "Coordinates of k are in the reciprocal axes of the conventional cell.", "The remaining notes are on the crystal's structure and ground state.", "r²SCAN+U can choose the wrong magnetic order, or give one to a crystal that really has none.", "A U can give moments to a compound with one d electron that really has none, as it does the metal SrVO₃, and VO₂, whose ions really pair."], "caution": "The crystal's structure or ground state is in some doubt; see the notes after the results.", "values": {"refractive_index_at_long_wavelengths": 2.29, "electronic_permittivity": 5.23, "refractive_index_at_589_nm": 2.01, "refractive_index_at_589_nm_by_polarisation": {"along c": 1.38, "at 43° from a": 2.12, "at 43° from b": 2.53}, "birefringence_at_long_wavelengths": 0.09, "birefringence_at_589_nm": 1.146, "abbe_number": null, "onset_of_direct_absorption_at_1_per_μm_eV": 1.64, "onset_above_band_gap_eV": 0.14, "onset_of_direct_absorption_at_10_per_μm_eV": 1.83, "direct_absorption_at_589_nm_per_μm": 5.4, "efficiency_of_an_ideal_solar_cell_0.5_μm_thick_by_direct_absorption_percent": 26.6}, "structure": {"cell": {"a": 5.6, "b": 5.631, "c": 7.894, "alpha": 89.15, "beta": 90, "gamma": 89.62}, "sites": [["La", "2i", 0.0107, 0.4543, 0.2476], ["La", "2i", 0.496, 0.9628, 0.2489], ["Mg", "1a", 0, 0, 0], ["Ti", "1b", 0, 0, 0.5], ["Ti", "1e", 0.5, 0.5, 0], ["Ti", "1h", 0.5, 0.5, 0.5], ["O", "2i", 0.0812, 0.9836, 0.7463], ["O", "2i", 0.2243, 0.7058, 0.0419], ["O", "2i", 0.2115, 0.6989, 0.4575], ["O", "2i", 0.2952, 0.204, 0.4574], ["O", "2i", 0.2929, 0.2215, 0.0432], ["O", "2i", 0.4191, 0.4868, 0.7569]], "relaxed_in": "r²SCAN+U (U = 1.4 eV on Ti)", "starting_structure": "a calculated one from the Materials Project"}, "ground_state": {"method": "r²SCAN+U", "program": "dft", "energy_above_hull_meV_per_atom": 2, "magnetic_order": "ferromagnetic", "kind_of_order_is_decided_in_this_method": false}, "notes_on_the_results": {"notes": ["Every transition is moved up by 0.77 eV, which makes the least direct gap 1.60 eV, as in HSE06. The band gap in HSE06 is 1.50 eV, and without phonons nothing is absorbed between the two.", "The transition across r²SCAN+U's least direct gap, at the zone-boundary point k = (0.5, 0.5, 0.5), is weak: its Kane energy 2|p|²/m is 0.03 eV, as a mean over polarisations. No transition at that point up to 3.0 eV higher has a mean Kane energy of 1 eV.", "Some polarisation reaches 1 per μm at 1.61 eV, and at 1.75 eV all of them do, a spread of 0.15 eV. The first polarisation lies nearly perpendicular to the ab plane and the last at 44° from b, 85° apart.", "Up to 9 eV, the mean ε₂, smoothed, has peaks of 2.9 at 1.9 eV, 1.5 at 2.5 eV, 0.92 at 3.5 eV and 5.1 at 6.8 eV.", "Light of 589 nm lies above the direct gap, so the index there is the real part of a complex one, which we haven't tested and which can change fast with the wavelength. The mean index doesn't rise from 656 nm to 486, where it is 2.42 and 2.11, so it has no Abbe number.", "The mean indices, the absorption, its onsets and the efficiency are from n and k averaged over the three principal polarisations, whose permittivities are the eigenvalues of the complex tensor. The electronic permittivity is the mean of those eigenvalues in the static limit, and so needn't be the mean index squared. At 589 nm the three polarisations have indices of 1.38, 2.12 and 2.53, and coefficients 4πk/λ of 14, 1.3 and 1.4 per μm. The onsets that are given for single polarisations are for linear ones, which needn't be these. Where the polarisations differ much, a real film or powder can be far from their mean, depending on its grains' size and orientation.", "Sunlight (AM1.5G) offers 29.0 mA/cm² above the band gap of 1.50 eV, of which a film 500 nm thick on a mirror, with no reflection at its front, absorbs 24.1 by direct transitions. With only the radiative loss of a perfect absorber with that gap, a film's efficiency would be 26.6%.", "The remaining notes are on the crystal's structure and ground state.", "Learned potentials relaxed some other structures of this formula and put them higher, and DFT didn't calculate them, so one may still be lower.", "The magnetic order is undecided, since the lowest states are too close to rank with confidence.", "The gap depends on the order: in r²SCAN+U and on the same k-points, another state, with opposed spins and no net moment, has a gap that is 0.09 eV wider."]}, "run_times": {"this_property": ["HSE06 single point with band energies (20 atoms, 36 k-points, bands at 7 k-points, spin-polarised): 1.9 min on 16 vCPUs (AMD EPYC).", "r²SCAN+U single point with independent-particle optics, 2 runs (20 atoms, 192 k-points, spin-polarised): 2.9 min (1 k-point for the optics, 89 empty bands) and 23 min (119 empty bands) on 16 vCPUs (AMD EPYC).", "Together these used 7.3 vCPU-hours."]}}